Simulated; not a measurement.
{"formula": "C13H16N4O2", "space_group": "P2_12_12", "property": "relaxed structure and formation energy", "method": {"name": "r²SCAN+rVV10", "program": "dft", "known_error": "On molecular and organic crystals with hydrogen in our tests, none with a Hubbard U, it put 14 formation energies 0.1 eV per atom below their measured enthalpies, and made volumes 5% too small, on average. Its competing phases and elements may have used any of our builds. Put on one zero, their energies agreed within 0.13 meV per atom in nine of ten, but about one magnetic run in fifty ended in another state."}, "notes": ["The hull is built from a list of measured and predicted phases of these elements, in the same method. Most of those were relaxed by a learned potential and then loosely by DFT, which in a few left the potential's cell as it was.", "The formation energy leaves out zero-point energy, which matters with so much hydrogen, and in our tests those of compounds rich in N–H bonds lay 0.06 to 0.19 eV per atom below their measured enthalpies.", "The cohesive energy is relative to free atoms, and not to free molecules.", "An organic compound can lie far above the hull and still keep, since its bonds change only over high barriers.", "The groups are judged by their atoms' distances, and leave out bonds to metals.", "A label such as C1 counts that element's sites, in the structure's order.", "The formation energy is relative to graphite, H₂ molecules, O₂ molecules and N₂ molecules.", "Our list of phases has no other structure of this formula, so none was compared.", "In a crystal of molecules, the gap in r²SCAN+rVV10 was typically 35 to 45% narrower than by G₀W₀ in our tests."], "structure": {"cell": {"a": 10.262, "b": 13.089, "c": 4.507}, "sites": [["C", "2a", 0, 0, 0.0049], ["C", "4c", 0.0859, 0.6696, 0.1741], ["C", "4c", 0.0978, 0.7655, 0.047], ["C", "4c", 0.2021, 0.8274, 0.1273], ["C", "4c", 0.2089, 0.2881, 0.6686], ["C", "4c", 0.2196, 0.933, -0.0021], ["C", "4c", 0.2293, 0.1914, 0.5508], ["H", "4c", 0.0071, 0.6191, 0.1079], ["H", "4c", 0.0264, 0.7915, 0.8868], ["H", "4c", 0.0627, 0.5359, 0.5736], ["H", "4c", 0.1, 0.9715, 0.6227], ["H", "4c", 0.1248, 0.3331, 0.6025], ["H", "4c", 0.1616, 0.1597, 0.3897], ["H", "4c", 0.2003, 0.4327, 0.1618], ["H", "4c", 0.2497, 0.9855, 0.1738], ["O", "2a", 0, 0, 0.2819], ["O", "2b", 0, 0.5, 0.6998], ["N", "4c", 0.1062, 0.9716, 0.8477], ["N", "4c", 0.1693, 0.6324, 0.3749]], "relaxed_in": "r²SCAN+rVV10", "before_relaxation": {"source": "a measured one from the Crystallography Open Database", "space_group": "P2_12_12", "cell": {"a": 10.582, "b": 13.149, "c": 4.594}, "sites": [["C", "2a", 0, 0, 0.0305], ["C", "4c", 0.0915, 0.6615, 0.1968], ["C", "4c", 0.0976, 0.7579, 0.0749], ["C", "4c", 0.1991, 0.8217, 0.1475], ["C", "4c", 0.2104, 0.2837, 0.6593], ["C", "4c", 0.2132, 0.9275, 0.0197], ["C", "4c", 0.2257, 0.1859, 0.5449], ["H", "4c", 0.0233, 0.6187, 0.1417], ["H", "4c", 0.0339, 0.7805, 0.9441], ["H", "4c", 0.0582, 0.5376, 0.6105], ["H", "4c", 0.0975, 0.9658, 0.6823], ["H", "4c", 0.1394, 0.3239, 0.6063], ["H", "4c", 0.1637, 0.161, 0.4133], ["H", "4c", 0.2176, 0.4268, 0.1188], ["H", "4c", 0.2356, 0.9743, 0.1745], ["O", "2a", 0, 0, 0.3033], ["O", "2b", 0, 0.5, 0.7136], ["N", "4c", 0.1007, 0.9653, 0.8737], ["N", "4c", 0.1761, 0.6251, 0.3879]]}}, "values": {"formation_energy_eV_per_atom": -0.192, "energy_above_hull_meV_per_atom": 162, "cohesive_energy_eV_per_atom": 4.83, "band_gap_eV": 3.89, "gap_is_direct": true, "least_direct_gap_eV": 3.89, "density_g_per_cm3": 1.43, "volume_Å3_per_atom": 8.65, "magnetic_order": "none", "covalent_groups_of_non_metals_per_formula_unit": {"C13H14N4O": 1, "H2O": 1}, "dimensions_of_bonding": 0, "is_polar": false, "nearest_neighbours_Å": {"H–O": 0.98, "H–N": 1.02, "C–H": 1.08, "C–O": 1.25, "C–N": 1.34, "C–C": 1.39}, "neighbours": {"C1": "1 O at 1.25 Å and 2 N at 1.35 Å", "C2 and C7": "1 H at 1.09 Å, 1 N at 1.34 Å and 1 C at 1.39 Å (N–C–C 123 to 124°)", "C3 and C5": "1 H at 1.08 to 1.09 Å and 2 C at 1.39 to 1.40 Å (C–C–C 119°)", "C4": "3 C (1 at 1.39, 1 at 1.40 and 1 at 1.51 Å)", "C6": "2 H at 1.09 Å (106° apart), 1 N at 1.44 Å and 1 C at 1.51 Å (N–C–C 114°)", "H1, H2, H5, H6, H7 and H8": "1 C at 1.08 to 1.09 Å", "H3": "1 O at 0.98 Å, facing 1 N at 1.90 Å (O–H···N 167°)", "H4": "1 N at 1.02 Å, facing 1 O at 1.88 Å (N–H···O 148°)", "O1": "1 C at 1.25 Å", "O2": "2 H at 0.98 Å (109° apart)", "N1": "1 H at 1.02 Å and 2 C at 1.35 and 1.44 Å (C–N–C 120°)", "N2": "2 C at 1.34 Å (117° apart)"}, "lowest_mixture_of_other_formulas": [{"formula": "NH3·H2O", "space_group": "Pbca", "share_of_atoms": 0.4, "formation_energy_eV_per_atom": -0.675}, {"formula": "C", "share_of_atoms": 0.371}, {"formula": "NH3", "space_group": "P2_13", "share_of_atoms": 0.229, "formation_energy_eV_per_atom": -0.365, "structure_is_from": "the Materials Project"}], "energy_above_that_mixture_meV_per_atom": 162}, "measured": ["Measured at 100 K: a = 10.582 Å, b = 13.149 Å and c = 4.594 Å (Diaz et al., Dalton transactions, 2007; COD 7005618). The relaxed volume is 5.3% smaller. In the measured cell, the relaxed fractional coordinates put every atom but H within 0.17 Å of its measured place, and every H within 0.32 Å. A measured place of H is often rough, above all where it was found with X-rays, which hardly see H and put it too near the atom that it is bonded to."], "notes_on_the_results": {"notes": ["DFT reaches this structure both by itself and after a learned potential has taken the relaxation's first steps. No distortion of lower symmetry was looked for, except any that an order of spins or orbitals brings, so the crystal may be unstable against one.", "Its volume ends 5% smaller than in the measured structure from which it began. The calculation leaves out thermal and zero-point expansion.", "The strongest bonds, judged by their lengths, form separate C₁₃H₁₄ON₄ and H₂O groups, and the shortest contact between those is H–O at 1.88 Å. That joins two of one kind of part, and not parts of different kinds. Between atoms other than H it is O–N at 2.80 Å.", "No moments survive from a start with parallel spins.", "The band gap is direct, at the zone-boundary point k = (0.5, 0, 0). The conduction bands are as low at a point near k = (0.33, 0, 0), to within 0.01 eV. Here k is in the reciprocal axes of the conventional cell."]}, "run_times": {"relaxation_and_ground_state": ["The learned potential PET-MAD, first guess at the structure, which DFT may not use (70 atoms): 50 s on 4 vCPUs (AMD EPYC).", "r²SCAN+rVV10 single point, 2 runs (70 atoms, 16 k-points, spin-polarised): 23 to 26 s each on 16 vCPUs (Intel Xeon).", "r²SCAN+rVV10 relaxation, 4 runs (70 atoms): from 23 s (12 k-points, 7 steps) to 53 s (72 k-points, 2 steps) on 16 vCPUs (Intel Xeon), summing to 2.5 min.", "r²SCAN+rVV10 single point with band energies, 3 runs (70 atoms, 16 k-points): from 17 s (bands at 7 k-points) to 36 s (bands at 47 k-points) on 16 vCPUs (Intel Xeon), summing to 80 s.", "Together these used 78 vCPU-minutes."]}}